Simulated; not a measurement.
{"formula": "GaAsSeS3", "space_group": "P1", "property": "effective masses", "method": {"name": "r²SCAN+rVV10 without spin–orbit coupling or phonons, as the bare bands' conductivity masses, averaged over each edge's carriers at 300 K", "program": "The DFT code and BoltzTraP2 26.3.1", "known_error": "In our tests against HSE06 with spin–orbit coupling, r²SCAN's mean masses were 8% off for the electrons of 12 semiconductors and 13% off for the holes of nine, which were mostly too light."}, "notes": ["A carrier's mass is the harmonic mean over directions.", "The distance to the next band is the least at one k-point, among the states within 0.1 eV of the edge.", "Coordinates of k are in the reciprocal axes of the conventional cell.", "The remaining notes are on the crystal's structure and ground state.", "The gap in r²SCAN+rVV10 is typically 20 to 30% too narrow, by our tests."], "structure": {"cell": {"a": 5.546, "b": 5.633, "c": 6.05, "alpha": 116.63, "beta": 117.24, "gamma": 90.12}, "sites": [["Ga", "1a", 0, 0, 0], ["As", "1a", 0.2551, 0.761, 0.5051], ["Se", "1a", 0.8611, 0.3949, 0.2396], ["S", "1a", 0.1485, 0.1177, 0.7575], ["S", "1a", 0.3689, 0.8701, 0.2549], ["S", "1a", 0.6107, 0.645, 0.7554]], "relaxed_in": "r²SCAN+rVV10", "starting_structure": "a calculated one from the Open Quantum Materials Database"}, "values": {"electron_mass_mₑ": 0.72, "electron_masses_by_direction_mₑ": {"at 19° from the normal to the ab plane": 0.59, "at 12° from a": 0.76, "at 17° from b": 0.86}, "electron_density_of_states_mass_mₑ": 0.7, "effective_density_of_conduction_states_at_300_K_per_cm3": 1.5e+19, "conduction_bottom_at": "zone-boundary point k = (0, 0, 0.5)", "distance_to_the_next_conduction_band_eV": 1.59, "hole_mass_mₑ": 1.1, "hole_masses_by_direction_mₑ": {"at 24° from c": 0.67, "at 15° from [1−1−1]": 1.1, "at 16° from [111]": 2.4}, "hole_density_of_states_mass_mₑ": 1.2, "effective_density_of_valence_states_at_300_K_per_cm3": 3.2e+19, "valence_top_at": "zone-boundary point k = (0.5, −0.5, 0)", "distance_to_the_next_valence_band_eV": 0.33}, "ground_state": {"method": "r²SCAN+rVV10", "program": "dft", "energy_above_hull_meV_per_atom": 87, "magnetic_order": "none"}, "run_times": {"this_property": ["r²SCAN+rVV10 single point with band energies, 5 runs (6 atoms, 4×4×4 k-mesh): from 8 s (bands at 320 k-points) to 11 s (bands at 218 k-points) on 16 vCPUs (AMD EPYC), summing to 46 s.", "BoltzTraP2, band interpolation and Boltzmann transport (6 atoms, 4 bands, 749 irreducible k-points): 25 s on 4 vCPUs (AMD EPYC).", "Together these used 14 vCPU-minutes."]}}